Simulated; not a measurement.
{"formula": "Y2Mn5Co12", "space_group": "R-3m", "property": "orbital make-up of the electronic states", "method": {"name": "r²SCAN, with Löwdin's projections of the states", "program": "our DFT code", "known_error": "In our tests on 61 crystals, our DFT code and VASP agreed within 0.05 eV on a centre and 1 point on a share nine times in ten, but another choice of orbitals often changes a share by 10 to 60% of itself, and typically moves a centre by 0.1 eV, or by 0.3 for an early metal's d and 0.7 for a metal's p."}, "notes": ["Our DFT code projects the states on free atoms' orbitals, made orthogonal by Löwdin's method, and our own script averages over energy, so counts and shares are approximate.", "A shell's centre is the mean energy of the middle 80% of its filled states, over all its element's atoms, and its marks are the means around their 10% and 90% points. Its count includes its share of the bonds, so a formally empty shell has one too.", "Energies are from the Fermi level, and states are counted down to −12 eV, or −17 for Y 4d. A shell may have gaps between its marks, so its centre is a mean and needn't be a level. Weight in a distant band can pull a mark far out, and the centre too.", "Densities of states are of both spins, and are converged to about 5%, except beside narrow peaks and in dips. Those at the Fermi level are averaged over about 0.1 eV, so beside a steep edge they take in its tail.", "The rest of the states lies in shells that aren't named, such as most elements' outer s, or in no orbital, as between the atoms. Most metals' empty p shells aren't projected on, so their neighbours' counts and shares take in part of that weight.", "The d shell of Y is wide enough to take in part of the neighbours' states, so its weight in the filled states and at the Fermi level can be too high.", "The remaining notes are on the crystal's structure and ground state.", "r²SCAN puts the magnetic metals Cr, Fe and Co too low in energy beside many of their compounds, so one that has been made can seem unstable, most of all where that element is among its competing phases.", "r²SCAN can give a metal moments that are too large, or that the real one lacks, and can choose the wrong order."], "structure": {"cell": {"a": 8.464, "c": 12.39}, "sites": [["Y", "6c", 0, 0, 0.3419], ["Mn", "6c", 0, 0, 0.1001], ["Mn", "9d", 0.5, 0, 0.5], ["Co", "18f", 0.2879, 0, 0], ["Co", "18h", 0.1696, 0.8304, 0.1723]], "relaxed_in": "r²SCAN", "starting_structure": "a calculated one from the Materials Project"}, "values": {"filled_shells": {"Y 4d": {"electrons_per_atom": 2.3, "centre_eV": -2.47, "lower_mark_eV": -4.9, "upper_mark_eV": -0.5}, "Mn 3d": {"electrons_per_atom": 5.8, "centre_eV": -2.33, "lower_mark_eV": -4.5, "upper_mark_eV": -0.8}, "Co 3d": {"electrons_per_atom": 7.8, "centre_eV": -2.6, "lower_mark_eV": -4.4, "upper_mark_eV": -0.9}}, "states_at_the_fermi_level_per_eV_per_atom": 0.42, "mean_states_per_eV_per_atom_in_ranges_from_the_fermi_level": {"−1.5 to 0 eV": 1.15, "−0.3 to 0 eV": 0.6, "0 to 0.3 eV": 0.79, "0 to 1.5 eV": 0.93}, "shares_at_the_fermi_level_percent": {"Co 3d": 61, "Mn 3d": 15, "Y 4d": 7, "the rest": 18}, "states_at_the_fermi_level_per_eV_per_atom_of_its_element": {"Y 4d": 0.27, "Mn 3d": 0.23, "Co 3d": 0.4}}, "ground_state": {"method": "r²SCAN", "program": "our DFT code", "energy_above_hull_meV_per_atom": 110, "magnetic_order": "ferromagnetic"}, "notes_on_the_results": {"notes": ["Within 1.5 eV of the Fermi level the density of states, per eV and atom and averaged over about 0.1 eV, is highest (1.89) at the lower end of that range. Within 1.5 eV of the Fermi level it is lowest (0.41) at −0.05 eV."]}, "run_times": {"this_property": ["Our DFT code, r²SCAN single point with density of states (19 atoms, 6×6×6 k-mesh, 11×11×11 k-mesh for the density of states, spin-polarised): 1.8 min on 16 vCPUs (AMD EPYC)."]}}